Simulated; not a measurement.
{"material": "amorphous Si₉₂Al₈ oxide", "family": "silicate glasses and oxynitrides", "design": {"base": "Si", "second": "Al", "second_percent": 8, "third": null, "third_percent": 0, "fourth": null, "fourth_percent": 0, "nitrogen": 0}, "nominal_atomic_percent": {"Al": 2.7, "O": 66.22, "Si": 31.08}, "method": "One cell of this glass, which learned potentials quenched from the melt and DFT then relaxed. One cell's values scatter about the glass's. Springs kept the hot anions from pairing. So fast a quench leaves more disorder than a real glass has, and the composition may really crystallise or unmix. VASP then calculated the cells in r²SCAN+rVV10 at one k-point, without spin. A cell counts as relaxed if no force is over 0.15 eV/Å. A learned potential proposes how the ions follow a strain or a field, and directions in which it slides are pinned. That can leave one cell's modulus a fifth too high. The moduli are Voigt's averages, an upper bound. Neighbours are counted within 1.32 times the cation's usual distance to its three nearest anions, and their means are over the cations. The mean bond length averages each kind of bond's median. The formation energy is from the elements' crystals and molecules, whose runs had their own cutoff and k-meshes, with no correction. The electrons' responses are plain r²SCAN's. The spectrum is of independent electrons on a finer mesh, with the empty bands raised by HSE06's shift. Tauc's line is fitted where α is 30,000 to 200,000 per cm, and no gap is given where it ends well below the cells' lowest transitions. The index is at 633 nm, from ε∞ in a finite field, with that spectrum's dispersion.", "check_against_measurements": {"summary": "Against measurements on dense films and bulk glasses of oxides and oxynitrides, this method's mean error, and its root-mean-square error in a change, were: density 1% low and 5% (45 cases); Young's modulus 18% low and 21% (29 cases); index 1% high and 3% (34 cases); dielectric constant κ 3% low and 37% (76 cases); Tauc gap 13% low and 23% (31 cases, and 1 with no value). Over amorphous materials of all sorts, they were 1% high and 2% for 50 bond lengths, and 1% high and 13% for 53 coordination numbers. No formation energy or thermal conductivity was compared.", "properties": {"density": {"bar": "met", "least_change_taken_as_resolved": "12%"}, "Young's modulus": {"bar": "missed, with an error in a change of 21% (23% among films), against a bar of 11% and 64% for predicting no change", "least_change_taken_as_resolved": "26%"}, "refractive index": {"bar": "missed, with an error in a change of 4.1% among films, against a bar of 3.5% and 19% for predicting no change", "least_change_taken_as_resolved": "7%"}, "dielectric constant κ": {"bar": "missed, with an error in a change of 37% (45% among films), against a bar of 15% and 90% for predicting no change", "least_change_taken_as_resolved": "57%"}, "Tauc gap": {"bar": "missed, with an error in a change of 23%, against a bar of 9% and 39% for predicting no change", "least_change_taken_as_resolved": "26%"}, "mean bond length": {"bar": "missed, with an error in a change of 2.7% among films, against a bar of 2% and 22% for predicting no change", "least_change_taken_as_resolved": "4%"}, "mean coordination number": {"bar": "missed, with an error in a change of 13% (15% among films), against a bar of 10% and 69% for predicting no change", "least_change_taken_as_resolved": "17%"}}}, "atoms_in_the_cell": {"Al": 2, "O": 65, "Si": 31}, "density_g_per_cm3": 2.15, "youngs_modulus_gpa": 70.592, "mean_coordination": 4.0, "mean_bond_length_angstrom": 1.628, "formation_energy_ev_per_atom": -2.981, "static_dielectric_constant": 3.787, "refractive_index": 1.45, "tauc_gap_ev": 7.687, "bulk_modulus_gpa": 37.602, "shear_modulus_gpa": 29.733, "electronic_dielectric_constant": 2.083, "hse06_gap_between_levels_at_gamma_ev": 7.011, "failures": [], "structure_from_the_learned_potential": {"cubic_cell_side_angstrom": 11.495, "positions_angstrom": {"Al": [[7.773, 7.529, 10.638], [9.387, 10.626, 10.654]], "O": [[8.023, 7.652, 7.971], [7.234, 10.02, 2.379], [7.036, 1.986, 4.149], [1.345, 6.718, 10.561], [5.293, 7.435, 7.408], [1.204, 4.934, 1.46], [7.023, 7.469, 3.496], [0.672, 5.734, 8.234], [4.877, 6.245, 4.083], [0.182, 2.101, 6.741], [11.37, 7.127, 1.201], [2.599, 2.751, 7.563], [9.908, 4.066, 9.844], [7.834, 7.953, 0.793], [11.244, 6.455, 5.916], [3.461, 9.347, 7.29], [4.863, 3.567, 8.692], [2.033, 0.17, 7.294], [4.426, 2.441, 4.121], [8.849, 0.394, 3.213], [4.203, 0.571, 0.349], [7.4, 0.98, 1.056], [0.724, 9.178, 11.452], [6.283, 5.472, 1.913], [8.294, 3.202, 0.095], [5.781, 2.955, 1.922], [8.967, 6.318, 4.757], [1.61, 9.756, 9.045], [3.134, 6.997, 5.968], [4.987, 7.72, 1.873], [2.605, 4.624, 9.495], [11.004, 5.609, 3.34], [9.556, 5.493, 7.711], [10.41, 4.054, 5.35], [7.401, 4.176, 8.889], [2.85, 0.785, 2.726], [6.575, 9.677, 7.402], [2.955, 7.07, 8.556], [3.804, 4.648, 1.574], [8.97, 8.96, 9.967], [9.508, 1.661, 5.29], [6.44, 2.073, 10.212], [9.121, 10.338, 0.987], [6.342, 8.076, 9.775], [1.816, 0.046, 10.971], [9.298, 8.419, 3.037], [2.175, 1.603, 5.174], [8.179, 8.812, 5.405], [2.114, 3.216, 3.117], [8.365, 5.899, 10.761], [9.144, 10.012, 7.482], [5.635, 4.372, 11.091], [2.495, 7.734, 1.18], [10.641, 7.864, 8.11], [3.126, 2.17, 10.101], [3.158, 8.228, 3.678], [5.387, 0.483, 2.706], [7.654, 11.371, 5.623], [3.765, 11.241, 9.239], [2.413, 5.703, 3.686], [10.937, 10.898, 10.036], [10.107, 4.811, 0.973], [3.734, 10.004, 1.818], [8.598, 0.634, 10.368], [9.301, 2.945, 7.514]], "Si": [[3.699, 7.729, 7.298], [5.802, 6.705, 2.827], [2.437, 4.64, 2.451], [5.704, 2.0, 3.226], [6.475, 8.217, 8.18], [10.416, 5.576, 4.826], [1.742, 1.659, 6.72], [9.267, 8.647, 8.357], [3.376, 6.784, 4.398], [7.733, 1.734, 11.133], [5.363, 4.341, 1.199], [11.256, 5.608, 1.753], [10.265, 2.706, 6.24], [1.128, 7.68, 0.333], [3.576, 8.455, 2.123], [4.04, 0.072, 1.883], [3.263, 0.627, 10.529], [1.908, 6.043, 9.221], [7.859, 10.01, 6.449], [8.406, 7.735, 4.246], [0.884, 10.358, 10.366], [6.111, 3.589, 9.719], [2.886, 1.995, 3.806], [8.372, 8.97, 1.826], [8.062, 11.342, 1.935], [2.75, 10.505, 8.174], [10.901, 6.374, 7.502], [9.001, 4.185, 8.5], [8.243, 0.993, 4.603], [9.141, 4.556, 11.202], [3.282, 3.275, 8.937]]}}, "structure_relaxed_by_dft": {"cubic_cell_side_angstrom": 11.491, "positions_angstrom": {"Al": [[7.777, 7.524, 10.632], [9.381, 10.625, 10.646]], "O": [[8.018, 7.651, 7.97], [7.219, 10.002, 2.364], [7.043, 2.002, 4.145], [1.327, 6.722, 10.559], [5.287, 7.425, 7.414], [1.203, 4.929, 1.452], [7.028, 7.473, 3.49], [0.669, 5.727, 8.233], [4.877, 6.251, 4.08], [0.183, 2.091, 6.738], [11.363, 7.122, 1.212], [2.593, 2.76, 7.562], [9.906, 4.056, 9.837], [7.851, 7.932, 0.792], [11.246, 6.455, 5.912], [3.456, 9.34, 7.295], [4.853, 3.583, 8.687], [2.037, 0.177, 7.313], [4.429, 2.448, 4.114], [8.826, 0.375, 3.211], [4.225, 0.585, 0.352], [7.387, 0.978, 1.05], [0.697, 9.181, 11.452], [6.291, 5.464, 1.918], [8.285, 3.196, 0.085], [5.78, 2.947, 1.911], [8.97, 6.319, 4.757], [1.604, 9.757, 9.054], [3.129, 6.999, 5.965], [4.988, 7.708, 1.863], [2.593, 4.62, 9.509], [11.0, 5.59, 3.338], [9.551, 5.494, 7.711], [10.412, 4.053, 5.361], [7.398, 4.168, 8.883], [2.867, 0.787, 2.723], [6.567, 9.673, 7.398], [2.949, 7.063, 8.558], [3.805, 4.648, 1.578], [8.972, 8.959, 9.966], [9.513, 1.657, 5.277], [6.419, 2.073, 10.208], [9.11, 10.333, 0.979], [6.343, 8.081, 9.78], [1.831, 0.039, 10.98], [9.302, 8.426, 3.042], [2.191, 1.596, 5.181], [8.173, 8.812, 5.405], [2.112, 3.216, 3.123], [8.365, 5.894, 10.741], [9.136, 10.013, 7.48], [5.633, 4.377, 11.088], [2.493, 7.745, 1.169], [10.638, 7.863, 8.108], [3.129, 2.164, 10.092], [3.163, 8.231, 3.667], [5.407, 0.478, 2.716], [7.647, 11.375, 5.622], [3.775, 11.218, 9.252], [2.411, 5.707, 3.678], [10.931, 10.916, 10.037], [10.1, 4.802, 0.969], [3.753, 10.005, 1.802], [8.578, 0.625, 10.356], [9.294, 2.938, 7.508]], "Si": [[3.693, 7.721, 7.3], [5.808, 6.703, 2.825], [2.434, 4.637, 2.448], [5.71, 2.006, 3.224], [6.468, 8.216, 8.182], [10.417, 5.571, 4.826], [1.745, 1.658, 6.723], [9.264, 8.648, 8.355], [3.373, 6.789, 4.393], [7.716, 1.729, 11.12], [5.363, 4.34, 1.2], [11.25, 5.598, 1.752], [10.263, 2.698, 6.237], [1.117, 7.685, 0.337], [3.58, 8.457, 2.111], [4.06, 0.075, 1.883], [3.276, 0.625, 10.533], [1.9, 6.04, 9.227], [7.851, 10.013, 6.445], [8.409, 7.736, 4.247], [0.878, 10.363, 10.373], [6.102, 3.594, 9.713], [2.889, 1.996, 3.808], [8.374, 8.959, 1.823], [8.043, 11.332, 1.925], [2.75, 10.499, 8.184], [10.898, 6.373, 7.5], [8.997, 4.181, 8.493], [8.24, 0.995, 4.598], [9.135, 4.55, 11.193], [3.275, 3.28, 8.937]]}}, "run_times": ["melt and quench on the learned potential PET-MAD-S 1.6 (with VASP's single points, to correct its pressure), 6 runs (98 to 101 atoms): 4,566 to 6,691 s each on 4 vCPUs (AMD EPYC).", "r²SCAN+rVV10 relaxation in VASP, 6 runs (98 to 101 atoms): 237 to 413 s each on 16 vCPUs (AMD EPYC, Intel Xeon).", "r²SCAN response to a field in VASP, 4 runs (98 to 101 atoms): 972 to 2,317 s each on 16 vCPUs (AMD EPYC).", "r²SCAN response to a field in VASP (again, by damped steps, as the Born charges had missed their sum rule), 4 runs (98 to 101 atoms): 1,485 to 3,186 s each on 16 vCPUs (AMD EPYC).", "r²SCAN+rVV10 force constants in VASP, 4 runs (98 to 101 atoms): 339 to 681 s each on 16 vCPUs (AMD EPYC, Intel Xeon).", "r²SCAN+rVV10 elastic constants in VASP, 6 runs (98 to 101 atoms): 630 to 1,342 s each on 16 vCPUs (AMD EPYC, Intel Xeon).", "HSE06 levels in VASP, 4 runs (98 to 101 atoms): 115 to 207 s each on 16 vCPUs (AMD EPYC).", "r²SCAN optical spectrum in VASP, 4 runs (98 to 101 atoms): 418 to 1,076 s each on 16 vCPUs (AMD EPYC)."]}